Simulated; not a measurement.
{"material": "amorphous Ge₂₆As₁₉Sn₅Te₅₀", "family": "selector and phase-change alloys", "design": {"base": "Te", "second": "Ge", "second_percent": 26, "third": "Sn", "third_percent": 5, "fourth": "As", "fourth_percent": 19}, "nominal_atomic_percent": {"As": 19.0, "Ge": 26.0, "Sn": 5.0, "Te": 50.0}, "method": "One cell of this glass, which learned potentials quenched from the melt and DFT then relaxed. One cell's values scatter about the glass's. The melts were cooled under a load, which was chosen to bring six trial glasses near their measured densities. So fast a quench leaves more disorder than a real glass has, and the composition may really crystallise or unmix. VASP then calculated the cells in r²SCAN+rVV10 at one k-point, without spin. A cell counts as relaxed if no force is over 0.15 eV/Å. A learned potential proposes how the ions follow a strain or a field, and directions in which it slides are pinned. That can leave one cell's modulus a fifth too high. The moduli are Voigt's averages, an upper bound. Neighbours are counted within 0.4 Å of the sum of their covalent radii but not across four-membered rings, and their means are over the atoms. The mean bond length averages each kind of bond's median. The formation energy is from the elements' crystals and molecules, whose runs had their own cutoff and k-meshes, with no correction. The electrons' responses are plain r²SCAN's. The spectrum is of independent electrons on a finer mesh, with the empty bands raised by HSE06's shift. Tauc's line is fitted where α is 100,000 to 400,000 per cm. The index is at 1550 nm, from that spectrum alone. The index leaves out the defects' absorption, below the Tauc gap or under 0.25 eV in r²SCAN. A nearly gapless cell's index can be a fifth from the others'.", "check_against_measurements": {"summary": "Against measurements on chalcogenide films and glasses, this method's mean error, and its root-mean-square error in a change, were: density 3% low and 4% (32 cases, and 1 with no value); Young's modulus 14% low and 20% (32 cases); index 7% high and 11% (18 cases); dielectric constant κ 4% high and 24% (8 cases, and 2 with no value); Tauc gap 22% low and 29% (27 cases). Over amorphous materials of all sorts, they were 1% high and 2% for 50 bond lengths, and 1% high and 13% for 53 coordination numbers. Between like materials the Tauc gap did no better than predicting no change. There were too few cases to judge dielectric constant κ. No formation energy or thermal conductivity was compared.", "properties": {"density": {"bar": "met", "least_change_taken_as_resolved": "10%"}, "Young's modulus": {"bar": "missed, with an error in a change of 20%, against a bar of 13% and 44% for predicting no change", "least_change_taken_as_resolved": "22%"}, "refractive index": {"bar": "missed, with an error in a change of 11%, against a bar of 3.5% and 22% for predicting no change", "least_change_taken_as_resolved": "13%"}, "mean bond length": {"bar": "missed, with an error in a change of 2.7% among films, against a bar of 2% and 22% for predicting no change", "least_change_taken_as_resolved": "4%"}, "mean coordination number": {"bar": "missed, with an error in a change of 13% (15% among films), against a bar of 10% and 69% for predicting no change", "least_change_taken_as_resolved": "17%"}}, "failed": {"Tauc gap, between like materials": "an error in a change of 29%, against a bar of 9% and 24% for predicting no change"}}, "doubts": ["Its gap in r²SCAN is under 0.25 eV on the spectrum's finer mesh, and defect levels often inflate such a cell's ε∞, which here is 15.2."], "atoms_in_the_cell": {"As": 18, "Ge": 25, "Sn": 5, "Te": 48}, "density_g_per_cm3": 5.341, "youngs_modulus_gpa": 23.422, "mean_coordination": 2.833, "mean_bond_length_angstrom": 2.659, "formation_energy_ev_per_atom": 0.046, "static_dielectric_constant": 24.737, "refractive_index": 4.443, "tauc_gap_ev": 0.457, "bulk_modulus_gpa": 17.269, "shear_modulus_gpa": 9.193, "electronic_dielectric_constant": 15.211, "hse06_gap_between_levels_at_gamma_ev": 0.641, "failures": [], "structure_from_the_learned_potential": {"cubic_cell_side_angstrom": 14.558, "positions_angstrom": {"As": [[10.348, 6.302, 6.101], [8.659, 14.452, 11.421], [7.196, 8.521, 5.423], [4.37, 3.778, 10.837], [1.498, 5.68, 11.102], [3.888, 3.122, 13.145], [12.441, 5.993, 2.524], [6.845, 14.433, 0.221], [6.433, 2.765, 8.215], [12.363, 3.266, 7.697], [6.753, 3.133, 10.637], [3.425, 9.794, 6.7], [10.318, 12.053, 14.309], [6.546, 6.447, 12.88], [4.772, 5.27, 1.781], [3.812, 2.923, 4.859], [0.053, 0.961, 9.767], [9.381, 2.136, 5.565]], "Ge": [[1.873, 9.104, 12.817], [11.574, 0.788, 5.193], [0.278, 9.825, 8.387], [9.526, 3.221, 1.646], [8.795, 2.08, 7.936], [12.181, 13.487, 13.639], [8.044, 7.4, 1.517], [5.665, 13.944, 2.381], [14.258, 13.102, 6.192], [9.055, 12.117, 12.187], [11.033, 3.953, 5.745], [5.936, 10.437, 4.559], [5.371, 8.3, 7.085], [10.375, 6.644, 3.703], [1.92, 4.597, 13.335], [14.146, 7.206, 11.692], [7.495, 11.221, 8.588], [2.678, 6.562, 5.253], [13.78, 13.899, 2.747], [4.936, 11.61, 12.582], [10.979, 1.096, 11.363], [12.662, 7.069, 6.388], [5.641, 4.477, 14.166], [8.793, 6.686, 13.845], [3.496, 1.696, 9.891]], "Sn": [[3.057, 0.433, 5.867], [11.494, 11.306, 4.73], [2.161, 14.234, 0.252], [10.28, 8.442, 12.406], [8.183, 13.237, 5.121]], "Te": [[5.146, 14.225, 12.819], [1.16, 12.317, 8.187], [12.701, 13.503, 11.098], [1.567, 4.216, 4.779], [0.185, 0.919, 5.316], [6.063, 9.076, 9.567], [14.452, 11.558, 4.085], [9.015, 14.145, 8.835], [1.988, 0.144, 11.363], [3.643, 9.221, 4.113], [9.618, 9.003, 2.876], [4.167, 11.167, 10.092], [5.677, 12.183, 6.495], [3.96, 2.421, 2.262], [14.553, 7.811, 14.206], [11.845, 9.917, 14.163], [7.513, 5.659, 10.529], [4.7, 5.802, 6.877], [2.381, 6.075, 0.92], [12.368, 3.531, 3.502], [6.817, 1.038, 4.04], [13.879, 5.399, 7.986], [8.958, 9.848, 6.78], [3.113, 10.815, 14.32], [7.265, 11.727, 2.676], [3.239, 13.135, 2.849], [14.254, 12.494, 0.362], [7.441, 2.509, 14.386], [3.4, 7.413, 11.575], [1.888, 7.819, 7.672], [9.969, 10.439, 10.398], [10.509, 4.764, 14.195], [11.304, 1.294, 14.085], [14.463, 9.813, 11.048], [10.959, 13.815, 3.023], [10.228, 3.861, 9.186], [12.391, 9.439, 7.482], [11.781, 6.589, 10.935], [1.239, 2.078, 1.775], [5.577, 7.983, 1.245], [8.184, 5.222, 3.084], [13.941, 7.436, 4.127], [7.167, 10.549, 13.29], [1.872, 2.393, 8.046], [13.671, 3.163, 10.953], [5.48, 0.4, 8.823], [11.779, 13.217, 7.021], [14.45, 2.981, 13.662]]}}, "structure_relaxed_by_dft": {"cubic_cell_side_angstrom": 14.538, "positions_angstrom": {"As": [[10.273, 6.213, 6.132], [8.593, 14.385, 11.613], [7.158, 8.784, 5.172], [4.415, 3.774, 10.771], [1.498, 5.703, 11.024], [3.881, 3.107, 13.076], [12.367, 5.982, 2.538], [6.921, 14.459, 14.48], [6.483, 2.751, 8.188], [12.277, 3.199, 7.706], [6.779, 3.065, 10.641], [3.158, 9.527, 6.474], [10.326, 11.954, 14.342], [6.469, 6.454, 12.914], [4.828, 5.253, 1.79], [3.776, 2.918, 4.928], [14.492, 1.024, 9.809], [9.361, 1.958, 5.618]], "Ge": [[1.883, 9.102, 12.792], [11.539, 0.505, 5.35], [0.547, 9.987, 8.406], [9.496, 3.179, 1.663], [8.825, 1.989, 8.01], [12.25, 13.383, 13.792], [8.082, 7.451, 1.499], [5.886, 13.965, 2.191], [14.316, 13.148, 6.306], [9.053, 12.05, 12.202], [10.973, 3.86, 5.73], [5.661, 10.455, 3.947], [5.36, 8.398, 6.862], [10.318, 6.618, 3.74], [1.925, 4.618, 13.27], [14.131, 7.256, 11.648], [7.149, 11.607, 8.209], [2.863, 6.324, 5.498], [13.924, 13.686, 2.921], [4.869, 11.692, 12.504], [10.863, 1.164, 11.689], [12.589, 7.033, 6.464], [5.631, 4.451, 14.142], [8.758, 6.632, 13.825], [3.48, 1.7, 9.833]], "Sn": [[2.91, 0.497, 6.069], [11.777, 10.878, 4.9], [2.003, 14.118, 0.175], [10.218, 8.403, 12.357], [7.974, 13.404, 5.277]], "Te": [[4.891, 14.31, 12.844], [1.204, 12.758, 8.388], [12.656, 13.622, 11.209], [1.566, 4.244, 4.679], [0.021, 0.999, 5.283], [6.041, 9.309, 9.355], [0.166, 11.415, 4.366], [9.448, 14.229, 9.113], [1.914, 0.284, 11.415], [3.263, 8.562, 4.02], [9.699, 9.012, 2.907], [4.031, 11.189, 10.024], [5.356, 12.152, 6.145], [4.006, 2.422, 2.324], [0.032, 7.77, 14.203], [11.808, 9.799, 14.152], [7.465, 5.607, 10.555], [5.184, 5.766, 6.592], [2.465, 6.11, 0.848], [12.325, 3.527, 3.456], [6.8, 1.242, 3.831], [13.852, 5.275, 7.91], [8.801, 10.29, 6.528], [3.121, 10.811, 14.297], [7.679, 12.04, 2.71], [3.397, 13.146, 2.602], [14.17, 12.187, 0.566], [7.538, 2.528, 14.187], [3.381, 7.478, 11.404], [1.734, 7.547, 7.587], [9.874, 10.402, 10.364], [10.504, 4.721, 14.171], [11.466, 1.204, 14.457], [14.449, 9.872, 11.115], [11.138, 13.458, 3.185], [10.154, 3.892, 9.178], [12.459, 9.365, 7.676], [11.782, 6.542, 10.928], [1.298, 2.073, 1.705], [5.622, 8.016, 1.186], [8.123, 5.259, 3.041], [13.835, 7.422, 4.171], [7.068, 10.675, 13.349], [1.831, 2.519, 8.04], [13.579, 3.234, 10.998], [5.42, 0.397, 8.634], [11.797, 12.903, 7.11], [14.369, 3.09, 13.7]]}}, "run_times": ["melt and quench on a learned NEP in LAMMPS, and an anneal on PET-MAD-S 1.6, 6 runs (96 to 104 atoms): 677 to 746 s each on 4 vCPUs (Intel Xeon).", "r²SCAN+rVV10 relaxation in VASP, 6 runs (96 to 104 atoms): 794 to 2,259 s each on 16 vCPUs (AMD EPYC, Intel Xeon).", "r²SCAN response to a field in VASP, 2 runs (96 atoms): 1,524 to 1,848 s each on 16 vCPUs (Intel Xeon).", "r²SCAN+rVV10 force constants in VASP, 2 runs (96 atoms): 527 to 1,161 s each on 16 vCPUs (AMD EPYC, Intel Xeon).", "r²SCAN+rVV10 elastic constants in VASP, 6 runs (96 to 104 atoms): 891 to 2,037 s each on 16 vCPUs (AMD EPYC, Intel Xeon).", "HSE06 levels in VASP, 4 runs (96 to 104 atoms): 186 to 212 s each on 16 vCPUs (AMD EPYC, Intel Xeon).", "r²SCAN optical spectrum in VASP, 4 runs (96 to 104 atoms): 318 to 887 s each on 16 vCPUs (AMD EPYC, Intel Xeon).", "r²SCAN response to a field in VASP, with no result, 2 runs: 114 to 115 s each on 16 vCPUs (AMD EPYC)."]}